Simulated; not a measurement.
{"formula": "Rb2Zn3PuF12", "space_group": "C2/m", "property": "relaxed structure and formation energy", "method": {"name": "r²SCAN+U (U = 1 eV on Pu)", "program": "dft", "known_error": "On 18 oxides and halides of Np and Pu in our tests, each left out of the fit of its elements' energies, it missed measured formation enthalpies by 0.04 eV per atom on average, but, partly against estimated enthalpies, it put some halides 0.05 to 0.27 too low."}, "notes": ["A learned potential took the relaxation's first steps, and DFT finished it. No distortion of lower symmetry was looked for, except any that an order of spins or orbitals brings, so the crystal may be unstable against one.", "The values with spin–orbit coupling rest on a further run, with no atom moved and the spins started along c. All the others leave it out.", "The hull is built from a list of measured and predicted phases of these elements, in the same method. Most of those were relaxed by a learned potential and then loosely by DFT, which in a few left the potential's cell as it was.", "The energies of the metals with a U, and of O₂, F₂ and Cl₂, each have a shift that is fitted to measured formation enthalpies.", "The density takes Pu's mass number as 244.", "A label such as Zn1 counts that element's sites, in the structure's order.", "The formation energy is relative to bcc Rb, hcp Zn, Pu's fitted energy and F₂'s fitted energy.", "Our list of phases has no other structure of this formula, so none was compared.", "The moments on plutonium are the spins alone, without the orbital moment, which opposes the spin and is usually as large or larger. The real moments on plutonium, and their order, may be quite different, or they may vanish.", "Plutonium has no stable isotope, so this crystal is radioactive.", "The formation energy isn't corrected for spin–orbit coupling.", "In our tests on NpO₂ and PuO₂, the gap in r²SCAN+U was 0.9 to 1.4 eV too narrow (against the measured gaps in McCleskey et al., J. Appl. Phys. 113, 013515, 2013).", "r²SCAN+U can choose the wrong magnetic order, or give one to a crystal that really has none."], "caution": "Some of these results are doubtful; see the notes after them.", "structure": {"cell": {"a": 11.737, "b": 7.468, "c": 7.043, "beta": 119.91}, "sites": [["Rb", "4i", 0.391, 0, 0.1019], ["Zn", "2a", 0, 0, 0], ["Zn", "4f", 0.25, 0.25, 0.5], ["Pu", "2c", 0, 0, 0.5], ["F", "4i", 0.1209, 0, 0.8675], ["F", "4i", 0.2467, 0, 0.5927], ["F", "8j", 0.0856, 0.1927, 0.2237], ["F", "8j", 0.1221, 0.2569, 0.6185]], "relaxed_in": "r²SCAN+U (U = 1 eV on Pu)", "before_relaxation": {"source": "a calculated one from the Alexandria database", "space_group": "R-3m", "cell": {"a": 7.525, "c": 19.664}, "sites": [["Rb", "6c", 0, 0, 0.4066], ["Zn", "9d", 0.5, 0, 0.5], ["Pu", "3a", 0, 0, 0], ["F", "18h", 0.1329, 0.8671, 0.1789], ["F", "18h", 0.1415, 0.8585, 0.943]]}}, "values": {"formation_energy_eV_per_atom": -3.038, "energy_above_hull_meV_per_atom": 61, "band_gap_eV": 1.57, "gap_is_direct": true, "least_direct_gap_eV": 1.57, "density_g_per_cm3": 5.21, "volume_Å3_per_atom": 14.86, "magnetic_order": "ferromagnetic", "kind_of_order_is_decided_in_this_method": false, "net_moment_μB_per_formula_unit": 4.0, "band_gap_with_spin_orbit_eV": 1.68, "dimensions_of_bonding": 3, "is_polar": false, "nearest_neighbours_Å": {"Zn–F": 1.98, "Pu–F": 2.25, "Rb–F": 2.74}, "neighbours": {"Rb": "8 F at 2.74 to 3.35 Å [5 more F at 3.69 to 3.75 Å]", "Zn1 and Zn2": "6 F at 1.98 to 2.05 Å [ZnF₆ octahedron, angles 76 to 104°]", "Pu": "8 F (2 at 2.25, 4 at 2.29 and 2 at 2.63 Å) [4 more F at 2.97 Å]", "F1 and F4": "1 Zn at 2.05 Å, 1 Pu at 2.25 to 2.29 Å and 1 Rb at 2.74 to 2.75 Å", "F2": "2 Zn at 1.98 Å (140° apart), 1 Pu at 2.63 Å and 1 Rb at 3.11 Å", "F3": "2 Zn at 1.99 and 2.00 Å (142° apart) and 2 Rb at 3.04 and 3.35 Å"}, "shortest_distances_of_other_pairs_Å": {"Zn–Pu": 3.48, "Rb–Rb": 3.5, "Zn–Zn": 3.73}, "lowest_mixture_of_other_formulas": [{"formula": "RbZnF3", "space_group": "Pm-3m", "share_of_atoms": 0.463, "formation_energy_eV_per_atom": -2.83, "structure_is_by_analogy": true}, {"formula": "RbPu3F13", "space_group": "Pmc2_1", "share_of_atoms": 0.315, "formation_energy_eV_per_atom": -3.844, "structure_is_by_analogy": true}, {"formula": "ZnF2", "space_group": "P4_2/mnm", "share_of_atoms": 0.222, "formation_energy_eV_per_atom": -2.605, "structure_is_from": "the Materials Project"}], "energy_above_that_mixture_meV_per_atom": 61}, "notes_on_the_results": {"notes": ["The lowest orders that were compared lie within 1 meV per magnetic atom of each other, so in this method the crystal would order only below about 10 K, if at all, unless other pairs of spins couple more strongly.", "The crystal's relaxation moved far from the starting structure.", "The crystal's relaxation began in space group R-3m with 18 atoms in the primitive cell, and didn't keep that symmetry.", "Through its 6 F, Zn1 shares corners with 4 Zn (Zn–F–Zn 142°) and 2 Pu. Through its 6 F, Zn2 shares edges with 2 Pu, and corners with 4 Zn (Zn–F–Zn 140 to 142°). Through its 8 F, Pu shares edges with 4 Zn, and corners with 2 Zn. That count leaves out Rb.", "The magnetic order is undecided, since the lowest states are too close to rank with confidence.", "Occupations of the f shells' natural orbitals, out of 1 for each spin, with U = 1 eV on Pu: Pu, majority 0.99 × 3, 0.98, 0.16, 0.09, 0.08 and minority 0.12, 0.07, 0.06, 0.04, 0.03 × 2, 0.02. These 5f orbitals are found without spin–orbit coupling, which would mix them, so the real states are combinations of them.", "The electrons with a U may settle in several states, and this is the lowest that a search found in this cell.", "The band gap is direct, at Γ. Both edges of the gap belong to the majority spin. The conduction bands are as low at the zone-boundary point k = (0.5, 0.5, −0.5), to within 0.01 eV. Here k is in the reciprocal axes of the conventional cell."]}, "run_times": {"relaxation_and_ground_state": ["The learned potential PET-OMat, first guess at the structure, which DFT may not use (18 atoms): 8 s on 4 vCPUs (Intel Xeon).", "r²SCAN+U single point, 11 runs (18 atoms, spin-polarised): from 23 s (24 k-points, light settings) to 64 s (98 k-points, light settings) on 4 vCPUs (Intel Xeon), summing to 8.2 min.", "r²SCAN+U single point, 13 runs (spin-polarised): from 19 s (36 atoms, 18 k-points, light settings) to 24 min (36 atoms, 54 k-points, light settings) on 16 vCPUs (Intel Xeon), summing to 42 min.", "r²SCAN+U search for the lowest filling of the orbitals, 3 runs (18 atoms, spin-polarised, light settings): from 21 s (12 k-points) to 9.2 min (2×2×2 k-mesh) on 4 vCPUs (Intel Xeon), summing to 11 min.", "r²SCAN+U relaxation, 4 runs (18 atoms, spin-polarised): from 57 s (36 k-points, 2 steps) to 6.3 min (3×3×3 k-mesh, 22 steps) on 16 vCPUs (Intel Xeon), summing to 11 min.", "r²SCAN+U single point with band energies, 2 runs (18 atoms, 180 k-points, spin-polarised): 84 s (bands at 19 k-points) and 85 s (bands at 80 k-points) on 16 vCPUs (Intel Xeon).", "r²SCAN+U single point with band energies (18 atoms, 24 k-points, bands at 12 k-points, spin-polarised): 47 s on 4 vCPUs (Intel Xeon).", "r²SCAN+U+SOC single point with band energies, 2 runs (18 atoms, 24 k-points): 1.8 min (bands at 12 k-points) and 21 min (with a search for the band edges over many further k-points) on 16 vCPUs (Intel Xeon).", "Together these used 22 vCPU-hours."]}}